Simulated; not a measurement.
{"material": "TiNi₃ on 6H-SiC(0001)", "family": "contacts to silicon carbide", "design": {"semiconductor": "6H-SiC", "face": "(0001)", "contact": "TiNi3"}, "name": "TiNi₃ on 6H-SiC(0001)", "semiconductor": "6H-SiC", "semiconductor_face": "(0001)", "contact": "TiNi3", "contact_structure": "relaxed from COD 1010452", "contact_space_group": "P6_3/mmc", "spin": "none, so any magnetic order is left out", "terminating_element": null, "segregated_element": null, "method": "Periodic cells of alternating semiconductor and contact, each with two interfaces and its own orientation of the contact, which takes the strain. The learned potential PET-MAD chose each cell's endings and arrangement. Our DFT code then relaxed all but the semiconductor's middle in r²SCAN (PAW, 480 eV). A barrier joins r²SCAN's Fermi level to the bulk's HSE06 band edges through the electrostatic potential in that middle, with spin–orbit coupling in the valence edge. It is the named face's, and the interface energy is the mean of that face's and the opposite one's. The interface energy is against the bulk semiconductor and the strained contact, whose strain energy is the learned potential's, at the chemical potentials given, which are in the middle of any range that is left free, and against the pure element for any added atoms. That with no reservoir has each cell at the potentials that favour it least, of those that the two crystals allow. A relaxation has settled once its forces are under 0.12 eV/Å and the next step promises under 0.03 eV, or once they are under 0.35 eV/Å and two steps have gained under 0.03 eV.", "check_against_measurements": {"summary": "This method failed its comparison with measurements on such contacts. Against 8 published barriers of cleanly laid or reacted contacts on bare 6H-SiC, it was 0.39 eV off (root mean square), and 0.18 eV too high on average. Seven more, on oxygen-covered 3C-SiC, were 0.71 eV too low. Over all 15, the difference between two contacts was 0.51 eV off, which is worse than the 0.41 eV of predicting none, and had the right sign in only 12 of 23 pairs that differ by 0.2 eV or more. Most compounds, and interface energies, are unchecked. The calculated gaps are 0.11 to 0.14 eV under the measured ones in Hara's thesis (Kyoto University). So these values are this method's, and aren't known to be a real contact's.", "properties": {}}, "notes": ["with one cell, the barrier is that of the arrangement found, and another search could give a different one", "on this polar face the barrier is rough, as the potential's slope in the semiconductor's middle is followed in a straight line to the face", "every interface is clean and at 0 K; the search lets the outer 3 to 4 Å of each crystal mix, which for a reactive metal can take up most or all of the contact, as that may be only 11 Å thick", "the search is short and can miss the lowest arrangement, and the barriers have no image lowering or band bending", "the k-mesh is shifted to leave out the zone's centre, so states at a band's very edge aren't sampled; a negative barrier means that the Fermi level lies in the band, and its size is rough", "VASP supplied the band edges' small steps from the k-mesh to the true extrema, and the spin–orbit shift", "the search could add or remove outer atoms, so the element that meets the contact needn't be the one that usually ends this face"], "electron_barrier_eV": 1.44, "hole_barrier_eV": 1.47, "hse06_band_gap_eV": 2.91, "interface_energy_J_per_m2": 1.4, "interface_energy_with_no_reservoir_J_per_m2": 2.17, "values_are": "means over the cells", "cells_without_a_result": 0, "barrier_standard_error_eV": 0.27, "barrier_standard_error_is": "from the 0.27 eV by which such a contact's cells usually scatter", "chemical_potentials_against_the_elements_eV": {"Si": -0.36, "C": -0.36, "Ti": -0.94, "Ni": -0.31}, "cells": [{"contact_face": "(0001)", "contact_strains_percent": [5.5, 5.5], "area_angstrom2": 24.6, "formula": "C24Ni30Si28Ti9", "electron_barrier_eV": 1.44, "hole_barrier_eV": 1.47, "interface_energy_J_per_m2": 1.4, "rough_electron_barrier_at_the_opposite_face_eV": 0.85, "k_mesh": [6, 6, 1], "largest_force_eV_per_angstrom": 0.076, "relaxation_settled": true, "thickest_mixed_layer_angstrom": 0.8, "contact_atoms": 39, "contact_atoms_over_3.6_angstrom_from_the_semiconductors": 28, "structure_from_the_learned_potential": {"lattice_angstrom": [[0.0, 5.329, 0.0], [-4.615, -2.664, 0.0], [-1.536, -2.667, 41.898]], "species": ["Ti", "Ni", "Ni", "Ni", "Si", "Ni", "Ni", "Ni", "Si", "Si", "Si", "C", "C", "C", "Si", "Si", "Si", "C", "C", "C", "Si", "Si", "Si", "C", "C", "C", "Si", "Si", "Si", "C", "C", "C", "Si", "Si", "Si", "C", "C", "C", "Si", "Si", "Si", "C", "C", "C", "Si", "Si", "Si", "C", "C", "C", "Si", "Si", "Si", "C", "C", "C", "Si", "Si", "Si", "Ni", "Ni", "Ni", "Ti", "Ti", "Ni", "Ni", "Ni", "Ti", "Ni", "Ni", "Ni", "Ni", "Ni", "Ni", "Ti", "Ti", "Ni", "Ni", "Ni", "Ni", "Ni", "Ni", "Ti", "Ti", "Ni", "Ni", "Ni", "Ni", "Ni", "Ni", "Ti"], "cartesian_positions_angstrom": [[-0.005, -0.005, -13.469], [-4.521, -0.034, -13.45], [-2.389, 1.26, -13.447], [-2.337, -1.235, -13.449], [-1.539, 2.665, -11.952], [-1.564, 0.498, -11.175], [-3.4, -1.564, -11.171], [-4.263, 1.053, -11.173], [-2.829, 1.94, -9.745], [-0.27, 1.906, -9.744], [-1.52, 4.14, -9.746], [-1.534, 4.426, -7.865], [-3.067, 1.787, -7.865], [-0.016, 1.779, -7.864], [-3.077, -0.0, -7.264], [-4.616, 2.664, -7.252], [-1.54, 2.664, -7.198], [-3.078, -0.0, -5.363], [-0.001, -0.001, -5.356], [-1.54, 2.664, -5.325], [0.003, 1.774, -4.716], [-1.54, 4.444, -4.716], [-3.08, 1.774, -4.716], [0.0, 1.776, -2.831], [-1.538, 4.441, -2.831], [-3.077, 1.776, -2.831], [-1.538, 0.888, -2.204], [-3.077, -1.776, -2.204], [0.0, 3.553, -2.204], [-1.538, 0.888, -0.317], [-3.077, -1.776, -0.317], [0.0, 3.553, -0.317], [-3.077, 0.0, 0.314], [0.0, 0.0, 0.314], [-1.538, 2.664, 0.314], [-3.077, 0.0, 2.206], [0.0, 0.0, 2.206], [-1.538, 2.664, 2.206], [-1.538, 0.888, 2.831], [-3.077, -1.776, 2.831], [0.0, 3.553, 2.831], [-1.538, 0.886, 4.72], [-3.079, -1.774, 4.72], [0.003, 3.555, 4.72], [-0.006, 1.78, 5.348], [-1.538, 4.434, 5.348], [-3.071, 1.781, 5.348], [-3.066, 1.785, 7.238], [-0.011, 1.783, 7.237], [-1.538, 4.43, 7.238], [-3.077, 0.002, 7.844], [-4.615, 2.666, 7.847], [-1.539, 2.666, 7.91], [-3.079, 0.002, 9.707], [-4.617, 2.666, 9.717], [-1.541, 2.666, 9.884], [-1.549, -0.823, 10.422], [-3.129, 1.738, 10.422], [-4.556, -0.912, 10.422], [-3.839, 1.407, 12.572], [-3.919, -1.366, 12.574], [-1.479, -0.048, 12.574], [-1.539, 2.662, 12.606], [-3.08, -0.004, 14.476], [-0.723, 4.037, 14.565], [-3.142, 2.681, 14.566], [-0.759, 1.265, 14.566], [-1.542, 2.659, 16.574], [-3.836, 1.322, 16.536], [-1.551, -0.012, 16.537], [-3.85, -1.325, 16.538], [-4.538, -0.003, 18.529], [-2.35, 1.259, 18.529], [-2.35, -1.267, 18.529], [-4.618, 2.661, 18.505], [-1.541, 2.659, 20.513], [-1.537, -0.005, 20.509], [-3.851, -1.341, 20.509], [-3.85, 1.33, 20.51], [-0.735, 4.058, 22.498], [-0.735, 1.262, 22.497], [-3.157, 2.66, 22.498], [-3.079, -0.004, 22.48], [-1.543, 2.658, 24.486], [-3.845, 1.315, 24.477], [-1.552, -0.003, 24.478], [-3.841, -1.328, 24.478], [-4.553, -0.007, 26.486], [-2.347, 1.271, 26.486], [-2.342, -1.278, 26.486], [-4.617, 2.661, 26.413]]}, "structure_relaxed_in_r2scan": {"lattice_angstrom": [[0.0, 5.329, 0.0], [-4.615, -2.664, 0.0], [-1.531, -2.669, 41.893]], "species": ["Ti", "Ni", "Ni", "Ni", "Si", "Ni", "Ni", "Ni", "Si", "Si", "Si", "C", "C", "C", "Si", "Si", "Si", "C", "C", "C", "Si", "Si", "Si", "C", "C", "C", "Si", "Si", "Si", "C", "C", "C", "Si", "Si", "Si", "C", "C", "C", "Si", "Si", "Si", "C", "C", "C", "Si", "Si", "Si", "C", "C", "C", "Si", "Si", "Si", "C", "C", "C", "Si", "Si", "Si", "Ni", "Ni", "Ni", "Ti", "Ti", "Ni", "Ni", "Ni", "Ti", "Ni", "Ni", "Ni", "Ni", "Ni", "Ni", "Ti", "Ti", "Ni", "Ni", "Ni", "Ni", "Ni", "Ni", "Ti", "Ti", "Ni", "Ni", "Ni", "Ni", "Ni", "Ni", "Ti"], "cartesian_positions_angstrom": [[-0.013, 0.0, -13.446], [-4.529, -0.03, -13.438], [-2.4, 1.267, -13.419], [-2.343, -1.227, -13.426], [-1.538, 2.669, -11.939], [-1.567, 0.502, -11.154], [-3.392, -1.572, -11.145], [-4.255, 1.048, -11.159], [-2.82, 1.956, -9.741], [-0.278, 1.904, -9.742], [-1.504, 4.124, -9.744], [-1.53, 4.418, -7.868], [-3.058, 1.789, -7.867], [-0.018, 1.782, -7.866], [-3.074, -0.002, -7.275], [-4.612, 2.663, -7.261], [-1.536, 2.663, -7.188], [-3.076, -0.001, -5.365], [0.0, -0.0, -5.358], [-1.538, 2.664, -5.318], [0.005, 1.774, -4.718], [-1.539, 4.445, -4.718], [-3.08, 1.773, -4.718], [0.0, 1.776, -2.831], [-1.538, 4.441, -2.831], [-3.077, 1.776, -2.831], [-1.538, 0.888, -2.204], [-3.077, -1.776, -2.204], [0.0, 3.553, -2.204], [-1.538, 0.888, -0.317], [-3.077, -1.776, -0.317], [0.0, 3.553, -0.317], [-3.077, 0.0, 0.314], [0.0, 0.0, 0.314], [-1.538, 2.664, 0.314], [-3.077, 0.0, 2.206], [0.0, 0.0, 2.206], [-1.538, 2.664, 2.206], [-1.538, 0.888, 2.831], [-3.077, -1.776, 2.831], [0.0, 3.553, 2.831], [-1.538, 0.885, 4.716], [-3.08, -1.775, 4.716], [0.003, 3.554, 4.716], [-0.007, 1.78, 5.348], [-1.538, 4.433, 5.348], [-3.07, 1.78, 5.347], [-3.066, 1.782, 7.232], [-0.01, 1.783, 7.233], [-1.538, 4.429, 7.232], [-3.076, -0.0, 7.848], [-4.614, 2.664, 7.843], [-1.538, 2.664, 7.913], [-3.076, -0.001, 9.707], [-4.614, 2.664, 9.702], [-1.538, 2.664, 9.882], [-1.54, -0.822, 10.42], [-3.133, 1.74, 10.42], [-4.555, -0.92, 10.422], [-3.838, 1.407, 12.581], [-3.92, -1.356, 12.584], [-1.484, -0.045, 12.582], [-1.541, 2.666, 12.549], [-3.08, -0.001, 14.459], [-0.732, 4.023, 14.555], [-3.122, 2.685, 14.555], [-0.772, 1.284, 14.557], [-1.543, 2.662, 16.564], [-3.839, 1.326, 16.53], [-1.553, -0.012, 16.531], [-3.853, -1.322, 16.53], [-4.549, -0.001, 18.529], [-2.347, 1.265, 18.529], [-2.348, -1.275, 18.53], [-4.619, 2.662, 18.488], [-1.543, 2.661, 20.511], [-1.536, -0.003, 20.513], [-3.854, -1.34, 20.513], [-3.853, 1.336, 20.513], [-0.738, 4.055, 22.507], [-0.74, 1.271, 22.508], [-3.149, 2.661, 22.508], [-3.081, -0.003, 22.469], [-1.544, 2.662, 24.479], [-3.844, 1.312, 24.492], [-1.559, -0.003, 24.491], [-3.842, -1.321, 24.49], [-4.562, -0.001, 26.507], [-2.343, 1.276, 26.504], [-2.344, -1.284, 26.505], [-4.614, 2.664, 26.412]]}}], "notes_on_the_results": {"notes": ["the search could add or remove atoms at the chemical potentials given, as if from a reservoir, and the interface energy includes what that gained; had the two crystals been their only source, with pure elements left over, the same cells would give 2.17 J/m², or less if those elements reacted in turn"]}, "run_times": ["structure search with the learned potential PET-MAD, 2 runs (91 to 204 atoms): 469 to 1,453 s each on 16 vCPUs (AMD EPYC, Intel Xeon).", "r²SCAN relaxation in our DFT code (91 atoms): 209 s on 16 vCPUs (Intel Xeon).", "r²SCAN single point in our DFT code (91 atoms): 1,008 s on 16 vCPUs (Intel Xeon)."]}